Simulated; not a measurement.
{"formula": "Rb2PtH4", "space_group": "P4_2/mnm", "property": "refractive index and optical absorption", "method": {"name": "r²SCAN with spin–orbit coupling, by independent particles, with the shift that would give HSE06's gap without the coupling, and without excitons, local fields or phonons", "program": "dft", "known_error": "In our tests it missed 15 measured gaps of compounds of Tl, Pb or Bi by 0.4 eV on average, mostly too low, and eight refractive indices were 4% too high."}, "notes": ["Each transition is smeared by 0.1 eV, which limits how well an onset is placed.", "The onsets share the error of HSE06's gap. In our tests on nine compounds of Pd, Pt or Ir without moments, none an oxide, fluoride or chloride, HSE06 missed the measured gap by 0.3 eV on average, either way.", "The remaining notes are on the crystal's structure and ground state.", "The gap in r²SCAN is typically 20 to 30% too narrow, by our tests.", "With spin–orbit coupling a gap in r²SCAN is usually too narrow, so it needn't be nearer the real one than the gap without."], "structure": {"cell": {"a": 5.866, "c": 8.422}, "sites": [["Rb", "4d", 0, 0.5, 0.25], ["Pt", "2a", 0, 0, 0], ["H", "4e", 0, 0, 0.1957], ["H", "4f", 0.1988, 0.1988, 0]], "relaxed_in": "r²SCAN", "starting_structure": "a calculated one from the Materials Project"}, "values": {"refractive_index_at_long_wavelengths": 1.74, "electronic_permittivity": 3.01, "refractive_index_at_589_nm": 1.79, "refractive_index_at_589_nm_by_polarisation": {"across c": 1.79, "along c": 1.78}, "birefringence_at_long_wavelengths": 0.005, "birefringence_at_589_nm": 0.005, "abbe_number": 19, "onset_of_direct_absorption_at_1_per_μm_eV": 4.13, "onset_above_band_gap_eV": 0.01, "onset_of_direct_absorption_at_10_per_μm_eV": 4.21, "direct_absorption_at_589_nm_per_μm": 0, "efficiency_of_an_ideal_solar_cell_0.5_μm_thick_by_direct_absorption_percent": 0.0}, "ground_state": {"method": "r²SCAN", "program": "dft", "energy_above_hull_meV_per_atom": 0, "magnetic_order": "none"}, "notes_on_the_results": {"notes": ["Every transition is moved up by 0.81 eV, which without the coupling would make the least direct gap 4.45 eV, as in HSE06. The coupling narrows r²SCAN's least direct gap by 0.33 eV, to 3.32 eV, which the shift makes 4.13 eV. It narrows r²SCAN's band gap by 0.33 eV, and the same change turns the 4.45 eV in HSE06 into 4.11 eV.", "The polarisations' onsets lie close together: their spread, from where one reaches 1 per μm to where all do, is 0.07 eV.", "Up to 11 eV, the mean ε₂, smoothed, has peaks of 2.5 at 4.5 eV, 3.1 at 5.7 eV, 2.2 at 8.4 eV and 1.9 at 9.3 eV.", "Without the coupling, by the same functional and shift, absorption would reach 1 per μm at 4.45 eV, which is at its band gap of 4.45 eV; the spread between polarisations would be 0.26 eV; the index at 589 nm would be 1.78; the Abbe number would be 20.2; a film's efficiency would be 0.0%."]}, "run_times": {"this_property": ["HSE06 single point with band energies (14 atoms, 32 k-points, bands at 1 k-point): 13 s on 16 vCPUs (AMD EPYC).", "r²SCAN+SOC single point with band energies (14 atoms, 36 k-points, with a search for the band edges over many further k-points): 7 s on 16 vCPUs (AMD EPYC).", "r²SCAN+SOC single point with independent-particle optics (14 atoms, 72 k-points, 4,608-point k-mesh for the optics, 132 empty bands): 9.0 min on 32 vCPUs (AMD EPYC).", "r²SCAN single point with independent-particle optics (14 atoms, 72 k-points, 4,608-point k-mesh for the optics, 66 empty bands): 83 s on 16 vCPUs (AMD EPYC).", "r²SCAN single point with independent-particle optics (14 atoms, 64 k-points, 66 empty bands): 59 s on 4 vCPUs (AMD EPYC).", "Together these used 5.3 vCPU-hours."]}}